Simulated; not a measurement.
{"formula": "C13H14BrNO3", "space_group": "C2", "property": "band gap", "method": {"name": "HSE06, without phonons or spin–orbit coupling, but for the values that name the coupling", "program": "dft", "known_error": "In our tests on crystals of molecules or rare-gas atoms, HSE06's gap was 2 to 4.6 eV narrower than our G₀W₀'s and 3.8 narrower than one measured band gap, though 0.3 above one edge of absorption."}, "notes": ["Coordinates of k are in the reciprocal axes of the conventional cell."], "structure": {"cell": {"a": 20.498, "b": 5.743, "c": 11.565, "beta": 115.88}, "sites": [["C", "4c", 0.0344, 0, 0.3093], ["C", "4c", 0.0374, 0.1687, 0.2254], ["C", "4c", 0.0705, 0.7897, 0.322], ["C", "4c", 0.0777, 0.1281, 0.1568], ["C", "4c", 0.1103, 0.7485, 0.2527], ["C", "4c", 0.1095, 0.7742, 0.9579], ["C", "4c", 0.1149, 0.9185, 0.1706], ["C", "4c", 0.1566, 0.881, 0.092], ["C", "4c", 0.1855, 0.4782, 0.7247], ["C", "4c", 0.205, 0.5294, 0.062], ["C", "4c", 0.2137, 0.5952, 0.6384], ["C", "4c", 0.2158, 0.3953, 0.5535], ["C", "4c", 0.2168, 0.2328, 0.7416], ["H", "4c", 0.0036, 0.0317, 0.3637], ["H", "4c", 0.0085, 0.3316, 0.2138], ["H", "4c", 0.0531, 0.7518, 0.9395], ["H", "4c", 0.0677, 0.6575, 0.3866], ["H", "4c", 0.0806, 0.2603, 0.0919], ["H", "4c", 0.1127, 0.8756, 0.8809], ["H", "4c", 0.1397, 0.5864, 0.265], ["H", "4c", 0.1652, 0.3801, 0.4655], ["H", "4c", 0.1785, 0.0474, 0.079], ["H", "4c", 0.1809, 0.7426, 0.5853], ["H", "4c", 0.1816, 0.1009, 0.7524], ["H", "4c", 0.1963, 0.5674, 0.8136], ["H", "4c", 0.2316, 0.1604, 0.3022], ["H", "4c", 0.239, 0.9088, 0.4718], ["O", "4c", 0.14, 0.5477, 0.9588], ["O", "4c", 0.2245, 0.1861, 0.6279], ["O", "4c", 0.2456, 0.3672, 0.0744], ["N", "4c", 0.2149, 0.7093, 0.1442], ["Br", "4c", 0.0786, 0.4578, 0.6339]], "relaxed_in": "r²SCAN+rVV10", "starting_structure": "a measured one from the Crystallography Open Database"}, "values": {"band_gap_eV": 5.34, "gap_type": "direct", "valence_top_at": "zone-boundary point k = (1, 0, 0)", "conduction_bottom_at": "zone-boundary point k = (1, 0, 0)", "least_direct_gap_eV": 5.34, "band_gap_with_spin_orbit_eV": 5.34}, "ground_state": {"method": "r²SCAN+rVV10", "program": "dft", "energy_above_hull_meV_per_atom": 235, "band_gap_eV": 4.37, "magnetic_order": "none"}, "notes_on_the_results": {"notes": ["Spin–orbit coupling doesn't change the gap in r²SCAN on this structure, and so is taken not to change HSE06's.", "The remaining notes are on the crystal's structure and ground state.", "Its volume ends 5% smaller than in the measured structure from which it began. The calculation leaves out thermal and zero-point expansion."]}, "run_times": {"this_property": ["HSE06 single point with band energies (64 atoms, 12 k-points, bands at 4 k-points): 73 s on 16 vCPUs (Intel Xeon).", "r²SCAN single point, 2 runs (64 atoms): 11 s (20 k-points) and 39 s (80 k-points) on 16 vCPUs (Intel Xeon).", "r²SCAN single point with band energies, 3 runs (64 atoms, 20 k-points): from 22 s (bands at 17 k-points) to 39 s (bands at 34 k-points) on 16 vCPUs (Intel Xeon), summing to 87 s.", "r²SCAN+SOC single point with band energies (64 atoms, 20 k-points, with a search for the band edges over many further k-points): 3.0 min on 16 vCPUs (Intel Xeon).", "Together these used 1.7 vCPU-hours.", "Of these, the runs added for a study of the band edges with spin–orbit coupling (methods run: r²SCAN, r²SCAN+SOC) used 84 vCPU-minutes.", "A calculation may also rest on runs that weren't added for it."]}}